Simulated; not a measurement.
{"formula": "CeFe4As12", "space_group": "Im-3", "property": "magnetic moments under pressure", "method": {"name": "r²SCAN, from cells of slightly less and more volume with the shape and atoms relaxed, at 0 K", "program": "dft", "known_error": "In our tests of r²SCAN on three strongly magnetic metals, the net moment's fall with pressure was within 12% of the measured one in two of them, but three times too small in YFe₂, and in 29 crystals whose d ln m/d ln V was 1 or more, another meta-GGA found no magnetic order in half, and typically differed by a factor of two in the rest."}, "notes": ["The remaining notes are on the crystal's structure and ground state.", "r²SCAN leaves the 4f electron of trivalent Ce at the Fermi level, which can make an insulator a metal. A partly filled 4f shell has several states in r²SCAN, and a calculation can end in one that is up to 0.1 eV per atom above the lowest.", "r²SCAN can give a metal moments that are too large, or that the real one lacks, and can choose the wrong order."], "caution": "The crystal's structure or ground state is in some doubt; see the notes after the results.", "values": {"log_moment_slope_with_log_volume": 7.22, "hydrostatic_bulk_modulus_GPa": 126}, "structure": {"cell": {"a": 8.268}, "sites": [["Ce", "2a", 0, 0, 0], ["Fe", "8c", 0.25, 0.25, 0.25], ["As", "24g", 0, 0.1551, 0.3434]], "relaxed_in": "r²SCAN", "starting_structure": "a calculated one from the Materials Project"}, "ground_state": {"method": "r²SCAN", "program": "dft", "energy_above_hull_meV_per_atom": 0, "magnetic_order": "ferrimagnetic"}, "notes_on_the_results": {"notes": ["With 2% less and more volume (steps of 0.02 in ln V), and the shape and atoms relaxed, in the same magnetic order, the pressure changes by +2.65 and −2.41 GPa, which is a bulk modulus of 126 GPa.", "The integral of the spin density's size, which is 0.13 μB per atom, changes by −14.70% when squeezed and by +14.17% when stretched, so d ln m/d ln V is 7.22.", "The remaining notes are on the crystal's structure and ground state.", "The ground state's bands, in r²SCAN, touch or overlap only slightly, and that functional can close a real gap."]}, "run_times": {"this_property": ["r²SCAN relaxation in a fixed cell, 3 runs (17 atoms, 7×7×7 k-mesh, spin-polarised): from 82 s (2 steps) to 2.0 min (3 steps) on 16 vCPUs (AMD EPYC), summing to 5.2 min."]}}